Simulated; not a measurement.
{"defect": "a vacancy of O", "passivant": "Cl", "place": "0.6 Å into the amorphous InGaZn₄O₇ from interface 1, amorphous InGaZn₄O₇ under amorphous HfO₂", "stack": "amorphous HfO₂ on amorphous InGaZn₄O₇", "series": ["the passivants of one O vacancy (at O142, a vacancy of O) in a stack of amorphous HfO₂ on amorphous InGaZn₄O₇, by the passivant"], "model": "The clean cell has 263 atoms and is 11.0 × 11.0 Å in the plane. It repeats 14 Å of amorphous InGaZn₄O₇ and 12 Å of amorphous HfO₂, with no vacuum. The periodic stack has 14 Å of amorphous InGaZn₄O₇ and 12 Å of amorphous HfO₂, with two abrupt interfaces and no hydrogen. Both glasses were melted and quenched together, with walls to keep their cations from mixing, on the learned potential NEP89, and then annealed on the learned potential PET-MAD, while a restraint kept the layers from polarising along the normal. This one was chosen from 10 that r²SCAN relaxed, by their energies, gaps, built-in fields and odd coordinations. r²SCAN aged it by keeping whichever of 560 local disturbances lowered it, and relaxed its atoms and its period at a fixed area. It is one model of many possible local structures.", "method": "Plane-wave PAW DFT in our DFT code, with waves that fade out about a cutoff of 510 eV and end at 561, the one k-point (¼, ¼, ¼) and 0.01 eV of Gaussian smearing. The meta-GGA r²SCAN and the screened hybrid HSE06 each relaxed all the atoms, at a fixed lattice. The learned potential PET-MAD, which knows no charge, relaxed 52 starts of the bare defect and 50 with the passivant, and proposed their forms. Rough neutral single points, and then the relaxed states' orbitals, suggested which charges could be stable with the Fermi level between about 0.0 and 4.1 eV on HSE06's scale below. No charge past ±4 was tried, nor past ±2 in a cell that differs from the clean one only by an O atom or an added H. r²SCAN relaxed the likeliest forms, and any that were built by rule, with the charge +2, +1 or 0 when bare and +1 or 0 with the passivant. In each charge that the bare defect or the passivated one held, it also relaxed any new form among the lowest two that another learned potential found from those forms and 32 or more distortions. For the bare and the passivated defect that search had two rounds, whose starts and forms are counted together, repeats included. The second had more and other distortions, and handed up to twice as many forms to r²SCAN. HSE06 relaxed the lowest of them, and further starts. Each charge's lowest state was then solved again with a free spin and a search for lower electronic states. A charge counts only if it stays at the defect, and its periodic images are removed by this study's own solution of Komsa and Pasquarello's model for layered dielectrics. The single points are only of the charges that HSE06 holds. So small a cell can't show a shallow level. A layer's band edges are calculated apart, in the same functional on a k-mesh, and lined up by the potential at its inner atoms. They are the bulk material's, and lack a thin layer's confinement, though a monolayer's are those of the lone sheet. A crystal's have r²SCAN's shift from spin–orbit coupling, which nothing else has, and a glass's lie in the tails of its bands. No energy has vibrations or temperature.", "known_errors": "Against 10 measured activation energies of H₂'s reaction with dangling bonds and of the H's loss, with zero-point terms, HSE06 was 0.35 eV off on average (16% of their size). That missed our marks, but beat predicting no change between like cases. The others' mean misses were: HISS 0.36 eV (17%), r²SCAN 0.39 eV (18%). At the Si and Ge of a channel, its barriers counted from H₂ in the gas were on average 0.33 eV too low (21%), and its energies to free an H atom 0.48 eV too high (18%). Some of the measured barriers count from H₂ dissolved in the oxide, which could move that first error by 0.1 eV (6%) either way. Those are all in Si, SiGe, SiC or SiO₂, and no other material's, passivant's or step's energy was checked. r²SCAN's anharmonic X–H stretches were on average 2.6% from 12 measured ones, some of them on free surfaces. That failed our check, as it did no better between like cases than predicting no change. Against 10 measured levels of dangling bonds at Si and SiC under SiO₂, HSE06 was 0.58 eV off on average (28% of the gap). That failed our check, as it did no better between like cases than predicting no change. On Si its +1/0 levels were on average 0.31 eV too low (28%), and its 0/−1 levels 0.13 eV too high (12%). On SiC those of a C adatom over a second-layer C, which may not be the measured centre, were 2.01 eV too high (62%). Against 46 measured levels of main-group defects in bulk crystals, placed in the middle of such stacks' channels, HSE06 gave a value for 43, and was 0.13 eV off on average (7% of the gap). That missed our marks, but beat predicting no change between like cases. Against 24 measured levels of transition metals placed likewise, HSE06 was 0.18 eV off on average (13% of the gap). That passed our check. Against 9 measured levels in insulators, which are less surely assigned, HSE06 gave a value for 7, and was 0.54 eV off on average (8% of the insulator's calculated gap), mostly too low. That missed our marks, but beat predicting no change between like cases. Against 36 measured valence offsets at insulators, HSE06 was 0.73 eV off on average (36% of their size), mostly too low. That missed our marks, but beat predicting no change between like cases. HSE06's isotropic hyperfine couplings were a median of 22% from 9 measured ones. That missed our marks, but beat predicting no change between like cases. A 4×4 k-mesh moved r²SCAN's formation energies of seven defects by up to 0.03 eV (about 1%) in a stack on Si that is 12 Å wide, and a Si vacancy's by 0.18 eV (about 5%) in one of 11 Å. The search for forms had one round unless the method says two, and it can miss a lower one, above all in a glass. After one round, a harder search put some charge over 0.1 eV lower in r²SCAN in 18 of 70 random defects, by 0.55 eV on average (19% of those formation energies) and up to 1.3. After two, a third round did so in 8 of 50 others, by 0.47 eV on average (23% of those formation energies) and up to 1.0. A state with fewer than two unpaired electrons had our DFT code's light search for lower electronic states, and its standard one lowered none of 180 such states. In 139 defects, VASP's r²SCAN levels on the same structures differed by 0.02 eV on average (0.8% of the first layer's HSE06 gap). In 73 cases drawn at random, a wider search from another seed found a passivated form over 0.1 eV lower in r²SCAN for 21, by up to 3.44 eV (74% of its binding energy). In 69 cases, VASP's r²SCAN binding energy on the same structures differed by 0.03 eV on average (0.5%).", "notes": ["In HSE06 the valence band of amorphous HfO₂ reaches into the gap of amorphous InGaZn₄O₇, to 0.30 eV, so a level or a Fermi level under that lies in that band.", "Bare: In r²SCAN charge +2 lies 1.83 eV lower, by its relaxation alone, once the defect has moved to a site nearby, which isn't counted here.", "Bare: In HSE06's charge +2 the stack has rebonded well beyond the defect, and an atom over 5 Å away has moved by over 1 Å. Its energy and levels include that rearrangement.", "Bare: No vacancy was annealed. An ionic glass can close up around an ionised one, so charge +2 may reach lower forms, which would raise its levels. In two bulk cells of amorphous IGZO, anneals gained 0.5 to 0.9 eV, though much of that may have been the glass's own ageing.", "Bare: A level within about 1 eV of an edge of amorphous InGaZn₄O₇ may be that of a carrier which the glass traps by itself, beside the defect.", "Bare: At a level outside the gap of amorphous InGaZn₄O₇, one of the two charges would in time give its carrier to those bands. It stays at the defect here, since this thin cell's gap is wider or its own atoms hold it.", "With the passivant: Other charges were tried only in r²SCAN, which gave none that HSE06 took up. This cell can't show a shallow level.", "Bare: In HSE06's charge +2 and +1 the atoms that have moved or rebonded reach nearly or right across the cell, so that form may need its own periodic images. "], "conventions": "Edges, levels and orbitals count from each functional's own valence edge of amorphous InGaZn₄O₇, where that layer comes nearest to the bare defect. A built-in field makes that edge vary with depth, which moves any energy that changes the charge. A binding energy is what it takes to remove the passivant, and a reaction energy is negative where passivation gives energy off. An energy at an edge or at mid-gap has the Fermi level there in amorphous InGaZn₄O₇, and each defect in its lowest held charge. Atoms keep their numbers in the clean stack, added ones follow those, and z runs across the layers. Each near atom is at its periodic image nearest the defect, so a bond may cross the cell's edge. An IAO charge is an atom's charge in our DFT code's intrinsic atomic orbitals.", "band_edges_eV": {"HSE06": {"amorphous InGaZn₄O₇": {"valence": 0.0, "conduction": 2.47}, "amorphous HfO₂": {"valence": 0.3, "conduction": 5.85}}, "HISS": {"amorphous InGaZn₄O₇": {"valence": 0.0, "conduction": 3.4}, "amorphous HfO₂": {"valence": 0.34, "conduction": 6.7}}, "TASK": {"amorphous InGaZn₄O₇": {"valence": 0.0, "conduction": 2.25}, "amorphous HfO₂": {"valence": 0.11, "conduction": 5.43}}, "r²SCAN": {"amorphous InGaZn₄O₇": {"valence": 0.0, "conduction": 1.32}, "amorphous HfO₂": {"valence": 0.15, "conduction": 4.6}}}, "binding_energy_eV": {"against a free Cl atom": {"with both in charge +1": {"HSE06": 3.83, "HISS": 4.09, "r²SCAN": 4.08}, "at the valence edge": {"HSE06": 0.4, "HISS": -0.08, "r²SCAN": 1.75}, "at mid-gap": {"HSE06": 1.64, "HISS": 1.62, "r²SCAN": 2.41}, "at the conduction edge": {"HSE06": 2.87, "HISS": 3.32, "r²SCAN": 3.07}}}, "reaction_energy_at_mid-gap_eV": {"exchanging atoms with Cl₂ molecules": {"HSE06": -0.33, "HISS": -0.41, "r²SCAN": -1.12}, "from HCl, giving off 1/2 H₂": {"HSE06": 0.65, "HISS": 0.61, "r²SCAN": -0.15}}, "effect on the gap of amorphous InGaZn₄O₇": {"bare, it has the charge +2 across the gap, as a fixed charge or an ionised donor; with the passivant, it has the charge +1 across the gap, as a fixed charge or an ionised donor": ["HSE06", "HISS", "r²SCAN"]}, "lowest_held_charges_as_the_Fermi_level_rises_through_that_gap": {"bare": {"HSE06": ["+2"], "HISS": ["+2"], "TASK": ["+2", "0"], "r²SCAN": ["+2"]}, "passivated": {"HSE06": ["+1"], "HISS": ["+1"], "r²SCAN": ["+1"]}}, "charge_transition_levels_eV": {"bare": {"+2/+1, which are never the lowest together in HSE06": {"HSE06": 3.43, "HISS": 4.17, "TASK": 2.42, "r²SCAN": 2.33}, "+2/0": {"HSE06": 2.98, "HISS": 3.66, "TASK": 2.0, "r²SCAN": 1.98}, "+1/0, which are never the lowest together in HSE06": {"HSE06": 2.52, "HISS": 3.15, "TASK": 1.59, "r²SCAN": 1.64}}, "passivated": "No deep level was found."}, "agreement_of_the_functionals": {"spread_of_the_binding_energy_at_mid-gap": "0.79 eV, or 48% of HSE06's binding energy", "all_give_the_reaction_with_the_elements_one_sign": true, "all_give_one_effect_on_the_gap": true}, "bare_at_mid-gap_in_HSE06": [{"charge": "+2", "net_spin_moment_mu_B": 0, "atoms": [{"atom": "Ga6", "bonds_angstrom": {"O104": 1.824, "O201": 1.863, "O131": 1.866, "O220": 1.933}, "bond_angles_degrees": [90.4, 104.2, 113.2, 113.5, 114.5, 118.1], "iao_charge": 0.98, "iao_charge_in_the_clean_stack": 0.95}, {"atom": "Zn53", "bonds_angstrom": {"O111": 1.947, "O217": 1.97, "O92": 2.004, "O240": 2.056}, "bond_angles_degrees": [89.3, 94.1, 94.5, 101.0, 118.5, 161.4], "iao_charge": 1.49, "iao_charge_in_the_clean_stack": 1.49}, {"atom": "Hf174", "bonds_angstrom": {"O245": 1.986, "O116": 2.019, "O81": 2.04, "O243": 2.059, "O190": 2.16}, "iao_charge": 1.51, "iao_charge_in_the_clean_stack": 1.5}, {"atom": "In15", "bonds_angstrom": {"O123": 2.053, "O240": 2.07, "O109": 2.092, "O140": 2.125}, "bond_angles_degrees": [98.9, 100.6, 106.0, 107.1, 116.6, 128.3], "iao_charge": 1.11, "iao_charge_in_the_clean_stack": 1.08}, {"atom": "O83", "bonds_angstrom": {"Ga9": 1.891, "Zn59": 1.938, "In22": 2.066}, "bond_angles_degrees": [91.5, 120.5, 137.4], "iao_charge": -0.98, "iao_charge_in_the_clean_stack": -0.93}, {"atom": "O111", "bonds_angstrom": {"Zn64": 1.941, "Zn53": 1.947, "Zn62": 2.034, "Zn33": 2.063}, "bond_angles_degrees": [87.2, 91.6, 98.0, 100.5, 127.6, 133.0], "iao_charge": -1.36, "iao_charge_in_the_clean_stack": -1.26}, {"atom": "In21", "bonds_angstrom": {"O230": 2.022, "O100": 2.081, "O98": 2.136, "O137": 2.157, "O143": 2.202}, "iao_charge": 1.11, "iao_charge_in_the_clean_stack": 1.1}, {"atom": "O123", "bonds_angstrom": {"In15": 2.053, "Zn49": 2.103, "Ga7": 2.2, "In19": 2.345}, "bond_angles_degrees": [85.5, 90.8, 104.6, 113.2, 122.4, 137.2], "iao_charge": -0.93, "iao_charge_in_the_clean_stack": -0.96}], "distances_across_the_defect_angstrom": {"Ga6–Zn53": 4.23, "Zn53–Hf174": 4.33, "Ga6–Hf174": 4.95}, "new_bonds_angstrom": {"Ga6–O220": 1.93, "Ga7–O123": 2.2, "In21–O137": 2.16, "In21–O143": 2.2, "Zn24–O78": 1.99, "Zn29–O129": 2.17, "Zn33–O111": 2.06, "Zn35–O68": 1.99, "Zn47–O118": 2.23, "Zn53–O240": 2.06, "O131–Hf175": 2.19}, "broken_bonds_angstrom": {"In15–O83": 2.97, "In15–O111": 3.47, "In21–O123": 2.9, "In21–O240": 3.83, "Zn24–O68": 3.05, "Zn25–O87": 2.83, "Zn29–O116": 3.49, "Zn33–O261": 2.46, "Zn35–O104": 4.07, "Zn36–O220": 2.95, "Zn37–O220": 2.97, "Zn48–O143": 2.93, "O131–Hf162": 3.06}, "largest_move_of_a_host_atom_angstrom": {"within 5 Å": 1.05, "beyond": 1.16}, "included_correction_for_periodic_images_eV": 0.14}], "passivated_in_HSE06": [{"charge": "+1", "net_spin_moment_mu_B": 0, "atoms": [{"atom": "Cl264", "bonds_angstrom": {"Ga6": 2.301, "Hf174": 2.553, "Zn53": 2.656}, "bond_angles_degrees": [115.8, 119.6, 123.7], "iao_charge": -0.27}, {"atom": "In15", "bonds_angstrom": {"O240": 2.127, "O123": 2.143, "O109": 2.152, "O140": 2.177, "O111": 2.271}, "iao_charge": 1.07, "iao_charge_in_the_clean_stack": 1.08}, {"atom": "O83", "bonds_angstrom": {"Ga9": 1.911, "Zn59": 1.967, "In22": 2.046}, "bond_angles_degrees": [89.0, 115.0, 134.9], "iao_charge": -0.98, "iao_charge_in_the_clean_stack": -0.93}, {"atom": "In21", "bonds_angstrom": {"O230": 2.026, "O100": 2.036, "O98": 2.061, "O123": 2.281, "O137": 2.339}, "iao_charge": 1.12, "iao_charge_in_the_clean_stack": 1.1}, {"atom": "O240", "bonds_angstrom": {"Zn34": 1.936, "Zn50": 1.989, "In15": 2.127, "Zn53": 2.139}, "bond_angles_degrees": [90.6, 94.6, 97.4, 105.8, 125.3, 127.1], "iao_charge": -1.21, "iao_charge_in_the_clean_stack": -1.11}], "new_bonds_angstrom": {"Ga6–Cl264": 2.3, "Zn53–O240": 2.14, "Zn53–Cl264": 2.66, "O131–Hf175": 2.38, "Hf174–Cl264": 2.55}, "broken_bonds_angstrom": {"In15–O83": 2.85, "In21–O240": 3.2}, "largest_move_of_a_host_atom_angstrom": {"within 5 Å": 0.94, "beyond": 0.3}, "included_correction_for_periodic_images_eV": 0.02, "near_atoms_angstrom": {"Cl264": [0.0, 0.0, 0.0], "Ga6": [2.05, 1.02, 0.23], "Hf174": [-2.14, 0.86, 1.09], "Zn53": [0.03, -2.41, -1.12], "O104": [2.53, 0.21, -1.39], "O116": [-1.6, 2.47, -0.42], "O254": [0.97, -0.92, 2.74], "O111": [0.17, -1.37, -2.72], "O190": [-3.03, -0.52, -0.23], "O81": [-1.9, -0.75, 2.34], "O217": [0.52, -3.01, 0.66], "O201": [1.52, 2.73, -0.13], "Zn33": [-1.13, 1.91, -2.29], "O131": [3.03, 0.34, 1.59], "Zn32": [-2.53, -2.22, 0.88], "Zn62": [1.54, 0.01, -3.18], "Hf162": [2.1, -2.26, 1.75], "Zn50": [2.89, -1.79, -1.42], "O240": [1.76, -3.34, -1.96], "Ga9": [-1.61, -4.64, -1.01], "O98": [3.54, -1.67, -3.26], "In15": [1.2, -2.96, -3.98], "O109": [1.21, -1.04, -4.95], "O83": [-0.82, -4.55, -2.74], "Zn34": [1.6, -5.04, -1.06], "O137": [-4.98, -2.67, -1.78], "Zn59": [-2.05, -4.05, -4.19], "In22": [0.06, 5.09, -4.0], "O140": [-0.26, -3.98, -5.23], "In21": [4.59, -3.43, -3.47], "O123": [2.86, -3.99, -4.85], "O230": [4.78, -5.21, -2.52], "O100": [-5.01, -3.38, -4.95]}}], "charges_tried_and_not_held_with_the_passivant": {"r²SCAN": {"0": "an electron lay in the stack's own empty states, wholly or in part"}}, "run_times": ["r²SCAN relaxation in our DFT code, 32 runs (262 to 263 atoms): 108 to 916 s each on 16 vCPUs (AMD EPYC, Intel Xeon).", "search of the defect's forms with the learned potential PET-MAD, 4 runs (262 to 263 atoms): 162 to 756 s each on 16 vCPUs (AMD EPYC, Intel Xeon).", "r²SCAN single point with a search for lower states in our DFT code, 6 runs (262 to 263 atoms): 173 to 546 s each on 32 vCPUs (AMD EPYC, Intel Xeon).", "r²SCAN rough single points on the proposed forms in our DFT code, 11 runs (262 to 263 atoms): 45 to 261 s each on 16 vCPUs (AMD EPYC, Intel Xeon).", "relaxations with a learned potential, and not DFT, 8 runs (262 to 263 atoms): 8 to 14 s each on one shared H100.", "HSE06 relaxation in our DFT code, 2 runs (262 to 263 atoms): 42 to 56 s each on one H200.", "HSE06 single point with a search for lower states in our DFT code (263 atoms): 1,211 s on 32 vCPUs (AMD EPYC).", "HSE06 relaxation in our DFT code, 2 runs (262 to 263 atoms): 25 to 36 s each on one H100.", "HSE06 relaxation in our DFT code, 3 runs (262 atoms): 443 to 1,179 s each on 32 vCPUs (AMD EPYC).", "HSE06 single point with a search for lower states in our DFT code, 4 runs (262 to 263 atoms): 61 to 109 s each on one H200.", "HISS single point with a search for lower states in our DFT code, 2 runs (262 to 263 atoms): 82 to 147 s each on one H200.", "HISS single point with a search for lower states in our DFT code (263 atoms): 1,617 s on 32 vCPUs (AMD EPYC).", "HISS single point with a search for lower states in our DFT code, 2 runs (262 atoms): 97 to 157 s each on one H100.", "TASK single point with a search for lower states in our DFT code, 4 runs (262 to 263 atoms): 174 to 686 s each on 32 vCPUs (AMD EPYC, Intel Xeon)."]}